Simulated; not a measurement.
{"formula": "BaPtGeO6", "space_group": "P312", "property": "electronic permittivity and Born charges", "method": {"name": "HSE06 perturbation theory, with the ions held, on the structure from r²SCAN, in its magnetic order", "program": "dft", "known_error": "In our tests of HSE06 on 15 magnetic insulators, beside four in which it gave no value or didn't finish, the electronic permittivity was typically 6% from the measured one, and no crystal's mean error was much over 10%, except in two compounds of Eu, whose values were 20 and 51% too high, but no tested crystal had a moment on a 4d or 5d metal."}, "notes": ["The indices and the reflectance, at normal incidence, hold well below the gap and above the vibrations, and the polarisability is by Clausius and Mossotti's relation. A single permittivity is a mean over directions, and the single index and the reflectance follow from the mean electronic permittivity. The principal indices are listed lowest first, and the birefringence is their spread.", "Tensors have x along a and y in the plane of a and b, and a Born tensor is that of the atom at its site's listed position, with a row for each direction of the field.", "The structure's stability wasn't tested in HSE06.", "The remaining notes are on the crystal's structure and ground state.", "The magnetic orders were compared without spin–orbit coupling, which is strong on Pt, and can change which is lowest.", "r²SCAN can choose the wrong magnetic order, or give one to a crystal that really has none."], "caution": "Some of these results are doubtful; see the notes after them.", "values": {"electronic_permittivity": 6.84, "refractive_index": 2.61, "principal_refractive_indices": [1.983, 2.879, 2.879], "birefringence": 0.896, "reflectance_below_the_gap": 0.2, "electronic_polarisability_Å3_per_formula_unit": 20.8, "electronic_permittivity_tensor": [[8.29, 0, 0], [0, 8.29, 0], [0, 0, 3.93]], "born_charges_e": [{"site": "Ba", "mean": 3.24, "tensor": [[2.64, 0, 0], [0, 2.64, 0], [0, 0, 4.44]]}, {"site": "Pt", "mean": 4.58, "tensor": [[5.74, 0, 0], [0, 5.74, 0], [0, 0, 2.27]]}, {"site": "Ge", "mean": 4.76, "tensor": [[7.13, 0, 0], [0, 7.13, 0], [0, 0, 0.04]]}, {"site": "O", "mean": -2.1, "tensor": [[-1.3, 1.12, 0.37], [1.01, -3.87, -0.45], [0.52, -0.36, -1.12]]}]}, "structure": {"cell": {"a": 5.116, "c": 5.823}, "sites": [["Ba", "1a", 0, 0, 0], ["Pt", "1d", "1/3", "2/3", 0.5], ["Ge", "1f", "2/3", "1/3", 0.5], ["O", "6l", 0.3864, 0.0074, 0.6849]], "relaxed_in": "r²SCAN", "starting_structure": "a calculated one from the Alexandria database"}, "ground_state": {"method": "r²SCAN", "program": "dft", "energy_above_hull_meV_per_atom": 101, "magnetic_order": "antiferromagnetic"}, "notes_on_the_results": {"notes": ["Where the gap without exact exchange is narrow or closed, as it is here, HSE06's electronic permittivity can be far off.", "Spin–orbit coupling closes the gap in r²SCAN, so these values, which leave it out, may be far off.", "The remaining notes are on the crystal's structure and ground state.", "Without a U, the gap in r²SCAN of a compound with moments on an open d shell can be several times too narrow.", "By the formula's charges, its Pt has four 5d electrons, and in an octahedron spin–orbit coupling usually leaves such an ion with no moment (J = 0). So the real crystal may well have no moments on Pt, and no order of them. In our tests K₂OsBr₆ and Ba₂YIrO₆ kept their moments even with the coupling, though both are really non-magnetic (Warzanowski et al., doi:10.1103/PhysRevB.108.125120, 2023; and Hammerath et al., arXiv:1707.06027, 2017)."]}, "run_times": {"this_property": ["HSE06 single point (18 atoms, 48 k-points, spin-polarised): 3.2 min on 16 vCPUs (Intel Xeon).", "HSE06 DFPT permittivity and Born charges with their ground state (18 atoms, 48 k-points, further k-points of its own for the field's response, spin-polarised): 7.9 min on 32 vCPUs (Intel Xeon).", "Together these used 5.1 vCPU-hours."]}}